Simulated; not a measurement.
{"material": "Tl(0001) on HfN(001) (rock salt structure)", "family": "metal films on conducting carbides and nitrides", "design": {"metal": "Tl(0001)", "substrate": "HfN(001)"}, "interface": "Tl(0001) on HfN(001) (rock salt structure)", "metal_structure": "hcp", "model": "A clean film on a clean face, at 0 K. It is strained to a common cell with at least six of its atoms to a layer, and never to a smaller one or a multiple of that, even where the two lattices match, so it usually meets the face at many different sites. The work of adhesion is the work to part them, or twice the metal's surface energy if that is less. The contact angle follows from it by the Young–Dupré equation.", "method": "r²SCAN+rVV10 with PAW at 450 eV, in the DFT code. The learned potential PET-MAD searched for the face's reconstruction and the film's placing, and DFT relaxed the lowest that it found, with the ceramic's lower half held and the film's outer layers rigid. There is no dipole correction. Each material's crystal and surface energy, and an insulator's band edges, were calculated once beforehand, and aren't among this design's timed runs.", "check_against_measurements": {"summary": "The work of adhesion was compared with published wetting, mostly read at second hand (Samsonov 1980, Xiao 1996, Nicholas 1998, Frage 2002, and others). Nearly all is of liquid drops, whose works were divided by 0.78, the median ratio of the liquids' measured tensions to the calculated surface energies. Only six pairs on these crystals were scored, too few for a verdict. Changes between Ag, Cu, Co and Ni on TiN were 0.89 J/m² off, against 1.68 for predicting none. The one change of substrate was 2.7 J/m² off, against a single doubtful angle for Co on ZrN, so the least change is supported only for a change of metal. On TiN and TiC, Ag, Cu, Co and Sn came out 0.5 to 1.2 J/m² too high. Pairs that reacted in the laboratory or were disputed were left out, though some are allowed here, such as Co on TiC. The angle was not scored, and the height is unchecked. Those six are all on the rock salt structure. Two that were found later, Cu on Mo₂C and Ag on Ti₂SnC, were missed by 0.1 and 0.2 J/m². The second was calculated to wet fully, so its value is just twice silver's surface energy. The other structures are unchecked, as are films of Sb, Bi and compounds.", "properties": {"work of adhesion": {"bar": "missed, with an error in a change of 1.30 J/m² where at most 0.45 was allowed, on 4 independent changes where 8 were needed", "least_change_taken_as_resolved": "1.5 J/m²"}}}, "known_limit": "The work to part is the strained film's, while the metal's surface energy is the unstrained one. The contact angle, the cap on the work of adhesion and any interface energy therefore mix the two, and may be biased where the strain changes the film's area by over 5%, as it does in this cell. The size of that bias wasn't calculated.", "work_of_adhesion_J_per_m2": 0.94, "work_to_part_J_per_m2": 1.35, "work_to_part_before_sides_relax_J_per_m2": 1.59, "work_to_part_by_PET_MAD_J_per_m2": 0.77, "given_back_as_sides_relax_J_per_m2": {"film": 0.04, "ceramic": 0.21}, "contact_angle_degrees": 0, "metal_surface_energy_J_per_m2": 0.47, "ceramic_surface_energy_mean_of_both_faces_J_per_m2": 2.04, "first_layer_above_highest_ceramic_atom_angstrom": 2.91, "first_layer_to_nearest_ceramic_atom": {"Tl–N": {"least_angstrom": 3.34, "mean_angstrom": 3.5, "film_atoms": 9, "film_atoms_near_the_least": 8, "near_means_within_angstrom": 0.35}, "Tl–Hf": {"least_angstrom": 3.03, "mean_angstrom": 3.1, "film_atoms": 9, "film_atoms_near_the_least": 9, "near_means_within_angstrom": 0.35}}, "in_the_top_angstrom_of_a_cell_of_the_bare_face": "1 N and 1 Hf", "area_angstrom2": 101.9, "film_principal_strains": [0.0566, 0.0167], "angle_as_laid_between_film_shortest_in_plane_bond_and_face_shortest_repeat_degrees": 0.0, "k_mesh": [4, 2, 1], "structure_relaxed_by_PET_MAD": {"cell_angstrom": [[-6.385, 0.0, 0.0], [-3.193, -15.963, 0.0], [0.0, 0.0, 28.926]], "elements": ["N", "N", "N", "N", "N", "N", "N", "N", "N", "N", "Hf", "Hf", "Hf", "Hf", "Hf", "Hf", "Hf", "Hf", "Hf", "Hf", "N", "N", "N", "N", "N", "N", "N", "N", "N", "N", "Hf", "Hf", "Hf", "Hf", "Hf", "Hf", "Hf", "Hf", "Hf", "Hf", "N", "N", "N", "N", "N", "N", "N", "N", "N", "N", "Hf", "Hf", "Hf", "Hf", "Hf", "Hf", "Hf", "Hf", "Hf", "Hf", "N", "N", "N", "N", "N", "N", "N", "N", "N", "N", "Hf", "Hf", "Hf", "Hf", "Hf", "Hf", "Hf", "Hf", "Hf", "Hf", "Tl", "Tl", "Tl", "Tl", "Tl", "Tl", "Tl", "Tl", "Tl", "Tl", "Tl", "Tl", "Tl", "Tl", "Tl", "Tl", "Tl", "Tl", "Tl", "Tl", "Tl", "Tl", "Tl", "Tl", "Tl", "Tl", "Tl", "Tl", "Tl", "Tl", "Tl", "Tl", "Tl", "Tl", "Tl", "Tl"], "positions_angstrom": [[-4.789, -11.175, 5.5], [-4.789, -7.982, 5.5], [-4.789, -4.789, 5.5], [-4.789, -1.597, 5.5], [-7.982, -11.175, 5.5], [-7.982, -7.982, 5.5], [-1.596, -4.789, 5.5], [-1.596, -1.597, 5.5], [-4.789, -14.367, 5.5], [-7.982, -14.367, 5.5], [-6.385, -12.771, 5.663], [-6.385, -9.578, 5.663], [-6.385, -6.386, 5.663], [-6.385, -3.193, 5.663], [-3.192, -12.771, 5.663], [-3.192, -9.578, 5.663], [-3.192, -6.386, 5.663], [-3.192, -3.193, 5.663], [-3.192, -0.0, 5.663], [-6.385, -0.0, 5.663], [-6.385, -12.77, 7.816], [-6.385, -9.578, 7.816], [-6.385, -6.385, 7.816], [-6.385, -3.193, 7.816], [-3.193, -12.77, 7.816], [-3.193, -9.578, 7.816], [-3.193, -6.385, 7.816], [-3.193, -3.193, 7.816], [-3.193, 0.0, 7.816], [0.0, 0.0, 7.816], [-4.789, -11.174, 7.816], [-4.789, -7.982, 7.816], [-4.789, -4.789, 7.816], [-4.789, -1.596, 7.816], [-7.982, -11.174, 7.816], [-1.596, -7.982, 7.816], [-1.596, -4.789, 7.816], [-1.596, -1.596, 7.816], [-4.789, -14.367, 7.816], [-7.982, -14.367, 7.816], [-4.788, -11.173, 10.175], [-4.788, -7.98, 10.17], [-4.788, -4.787, 10.163], [-4.788, -1.594, 10.157], [-7.98, -11.172, 10.162], [-1.595, -7.979, 10.168], [-1.595, -4.786, 10.174], [-1.595, -1.594, 10.177], [-4.788, -14.365, 10.177], [-7.98, -14.365, 10.156], [-6.386, -12.769, 10.062], [-6.386, -9.577, 10.063], [-6.387, -6.383, 10.064], [-6.388, -3.191, 10.063], [-3.195, -12.769, 10.063], [-3.195, -9.577, 10.064], [-3.194, -6.384, 10.064], [-3.194, -3.191, 10.063], [-3.193, 0.001, 10.062], [-0.003, 0.001, 10.062], [-6.389, -12.77, 12.318], [-6.388, -9.578, 12.321], [-6.382, -6.384, 12.32], [-6.379, -3.19, 12.318], [-3.186, -12.771, 12.319], [-3.188, -9.577, 12.32], [-3.194, -6.384, 12.32], [-3.196, -3.192, 12.318], [-3.199, 0.001, 12.314], [0.01, 0.001, 12.315], [-4.789, -11.17, 12.364], [-4.788, -7.976, 12.358], [-4.79, -4.785, 12.353], [-4.79, -1.595, 12.35], [-7.983, -11.177, 12.352], [-1.594, -7.985, 12.355], [-1.596, -4.791, 12.364], [-1.597, -1.595, 12.368], [-4.789, -14.364, 12.368], [-7.981, -14.367, 12.348], [-8.054, -3.629, 15.38], [-11.164, -1.751, 15.488], [-8.005, -0.029, 15.344], [-8.091, -7.209, 15.416], [-11.24, -5.258, 15.455], [-8.034, -10.766, 15.463], [-11.281, -8.812, 15.411], [-14.351, -14.261, 15.489], [-11.243, -12.388, 15.378], [-9.875, -3.551, 18.027], [-6.722, -1.864, 17.985], [-9.844, -0.042, 18.028], [-9.902, -7.063, 18.014], [-6.715, -5.453, 18.001], [-9.909, -10.603, 18.001], [-13.09, -8.988, 18.013], [-9.914, -14.199, 17.984], [-13.063, -12.5, 18.029], [-7.812, -3.576, 20.667], [-11.005, -1.802, 20.667], [-7.812, -0.028, 20.667], [-7.812, -7.123, 20.667], [-11.005, -5.35, 20.667], [-7.812, -10.671, 20.667], [-11.005, -8.897, 20.667], [-14.197, -14.218, 20.667], [-11.005, -12.444, 20.667], [-9.941, -3.576, 23.426], [-6.748, -1.802, 23.426], [-9.941, -0.028, 23.426], [-9.941, -7.123, 23.426], [-6.748, -5.35, 23.426], [-9.941, -10.671, 23.426], [-13.133, -8.897, 23.426], [-9.941, -14.218, 23.426], [-13.133, -12.444, 23.426]]}, "structure_relaxed_by_DFT": {"cell_angstrom": [[-6.385, 0.0, 0.0], [-3.193, -15.963, 0.0], [0.0, 0.0, 28.926]], "elements": ["N", "N", "N", "N", "N", "N", "N", "N", "N", "N", "Hf", "Hf", "Hf", "Hf", "Hf", "Hf", "Hf", "Hf", "Hf", "Hf", "N", "N", "N", "N", "N", "N", "N", "N", "N", "N", "Hf", "Hf", "Hf", "Hf", "Hf", "Hf", "Hf", "Hf", "Hf", "Hf", "N", "N", "N", "N", "N", "N", "N", "N", "N", "N", "Hf", "Hf", "Hf", "Hf", "Hf", "Hf", "Hf", "Hf", "Hf", "Hf", "N", "N", "N", "N", "N", "N", "N", "N", "N", "N", "Hf", "Hf", "Hf", "Hf", "Hf", "Hf", "Hf", "Hf", "Hf", "Hf", "Tl", "Tl", "Tl", "Tl", "Tl", "Tl", "Tl", "Tl", "Tl", "Tl", "Tl", "Tl", "Tl", "Tl", "Tl", "Tl", "Tl", "Tl", "Tl", "Tl", "Tl", "Tl", "Tl", "Tl", "Tl", "Tl", "Tl", "Tl", "Tl", "Tl", "Tl", "Tl", "Tl", "Tl", "Tl", "Tl"], "positions_angstrom": [[-4.789, -11.175, 5.5], [-4.789, -7.982, 5.5], [-4.789, -4.789, 5.5], [-4.789, -1.597, 5.5], [-7.982, -11.175, 5.5], [-7.982, -7.982, 5.5], [-1.596, -4.789, 5.5], [-1.596, -1.597, 5.5], [-4.789, -14.367, 5.5], [-7.982, -14.367, 5.5], [-6.385, -12.771, 5.663], [-6.385, -9.578, 5.663], [-6.385, -6.386, 5.663], [-6.385, -3.193, 5.663], [-3.192, -12.771, 5.663], [-3.192, -9.578, 5.663], [-3.192, -6.386, 5.663], [-3.192, -3.193, 5.663], [-3.192, -0.0, 5.663], [-6.385, -0.0, 5.663], [-6.385, -12.77, 7.816], [-6.385, -9.578, 7.816], [-6.385, -6.385, 7.816], [-6.385, -3.193, 7.816], [-3.193, -12.77, 7.816], [-3.193, -9.578, 7.816], [-3.193, -6.385, 7.816], [-3.193, -3.193, 7.816], [-3.193, 0.0, 7.816], [0.0, 0.0, 7.816], [-4.789, -11.174, 7.816], [-4.789, -7.982, 7.816], [-4.789, -4.789, 7.816], [-4.789, -1.596, 7.816], [-7.982, -11.174, 7.816], [-1.596, -7.982, 7.816], [-1.596, -4.789, 7.816], [-1.596, -1.596, 7.816], [-4.789, -14.367, 7.816], [-7.982, -14.367, 7.816], [-4.784, -11.173, 10.165], [-4.784, -7.981, 10.153], [-4.784, -4.788, 10.145], [-4.784, -1.596, 10.14], [-7.976, -11.175, 10.142], [-1.591, -7.982, 10.149], [-1.592, -4.79, 10.161], [-1.592, -1.596, 10.171], [-4.785, -14.366, 10.173], [-7.976, -14.367, 10.14], [-6.375, -12.771, 10.049], [-6.378, -9.578, 10.049], [-6.382, -6.385, 10.048], [-6.385, -3.192, 10.048], [-3.192, -12.77, 10.049], [-3.19, -9.578, 10.049], [-3.187, -6.385, 10.049], [-3.184, -3.192, 10.049], [-3.182, 0.0, 10.049], [-0.001, 0.0, 10.048], [-6.387, -12.769, 12.276], [-6.381, -9.575, 12.278], [-6.373, -6.382, 12.279], [-6.366, -3.19, 12.278], [-3.171, -12.772, 12.278], [-3.177, -9.581, 12.279], [-3.186, -6.389, 12.277], [-3.194, -3.195, 12.276], [-3.197, -0.0, 12.276], [0.022, 0.001, 12.277], [-4.781, -11.163, 12.372], [-4.781, -7.969, 12.356], [-4.78, -4.779, 12.344], [-4.781, -1.592, 12.337], [-7.973, -11.182, 12.342], [-1.589, -7.993, 12.351], [-1.59, -4.801, 12.366], [-1.59, -1.602, 12.381], [-4.782, -14.363, 12.385], [-7.973, -14.369, 12.337], [-7.944, -3.566, 15.246], [-11.062, -1.857, 15.359], [-7.952, -0.056, 15.22], [-7.892, -7.111, 15.297], [-11.06, -5.44, 15.328], [-7.873, -10.678, 15.348], [-11.094, -9.002, 15.276], [-14.267, -14.254, 15.366], [-11.148, -12.525, 15.23], [-9.914, -3.522, 17.783], [-6.756, -1.773, 17.746], [-9.915, -0.001, 17.785], [-9.918, -7.068, 17.768], [-6.747, -5.336, 17.755], [-9.941, -10.625, 17.751], [-13.115, -8.899, 17.773], [-9.946, -14.177, 17.748], [-13.109, -12.446, 17.785], [-7.936, -3.579, 20.256], [-11.129, -1.805, 20.256], [-7.936, -0.031, 20.256], [-7.936, -7.126, 20.256], [-11.129, -5.352, 20.256], [-7.936, -10.673, 20.256], [-11.129, -8.9, 20.256], [-14.322, -14.221, 20.256], [-11.129, -12.447, 20.256], [-10.065, -3.579, 23.014], [-6.872, -1.805, 23.014], [-10.065, -0.031, 23.014], [-10.065, -7.126, 23.014], [-6.872, -5.352, 23.014], [-10.065, -10.673, 23.014], [-13.258, -8.9, 23.014], [-10.065, -14.221, 23.014], [-13.258, -12.447, 23.014]]}, "work_of_adhesion_is_capped": "The calculated work to part is larger than the metal's own work of cohesion, so the work of adhesion is the latter. The work to part is the interface's, and a margin of under about 0.1 J/m² doesn't settle which would break first.", "run_times": ["search of a film's placings with PET-MAD (116 atoms): 47 s on 16 vCPUs (AMD EPYC).", "r²SCAN+rVV10 relaxation of a slab, 5 runs (36 to 116 atoms): 57 to 824 s each on 16 vCPUs (AMD EPYC, Intel Xeon)."]}